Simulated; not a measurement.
{"formula": "LaBi3Ni4O12", "space_group": "P1", "property": "electric field gradients and quadrupole couplings", "method": {"name": "r²SCAN+U (U = 2.4 eV on Ni)", "program": "our DFT code", "known_error": "In our tests on 74 crystals, none a known magnet or with a U, 83 quadrupole couplings lay typically 10% from the measured ones, but small ones can be far off, and in four salts with nearly degenerate d orbitals Fe's Mössbauer splittings were mostly 1.6 to 3 times too large."}, "notes": ["The gradients are for atoms at rest. Vzz is the tensor's principal value of largest size. A coupling is the size of eQVzz/h, for the isotope's tabulated quadrupole moment Q (Stone, IAEA, INDC(NDS)-0833, 2021, and for Bi arXiv:2503.19488). A site's number counts its element's sites in the structure's order. The gradients are calculated with harder PAW data than usual, which can change the gradients at elements other than Bi by about a tenth.", "Spin–orbit coupling is left out, which can move the gradients at and beside Bi. In our tests it moved some heavy elements' by next to nothing, and Bi's in Bi₂Se₃ by over half.", "The gradient at Ni1, Ni2, Ni3 and Ni4 is less sure than the known error says. In our repeats of gradients over 0.3 × 10²¹ V/m² that passed our other checks, our DFT code's and VASP's sizes differed by over a quarter at 17 of 48 sites of Ni and 12 of 44 of Ir, against 4% of all others.", "The gradients are those of the magnetic state, whose order, uneven filling of the orbitals or slight distortion can give a site a gradient or an asymmetry that the structure's symmetry forbids. Where it makes a site's atoms differ, the largest is given. An NQR line leaves out the hyperfine field of that order, which would split it.", "The remaining notes are on the crystal's structure and ground state.", "In our tests on oxides of divalent Mn or Ni, the gap in r²SCAN with a U was mostly too narrow, by up to 1.8 eV.", "r²SCAN+U can choose the wrong magnetic order, or give one to a crystal that really has none."], "caution": "Some of these results are doubtful; see the notes after them.", "values": {"sites": {"La": {"Vzz_1e21_V_per_m2": 10.1, "asymmetry": 0.96, "isotope": "139La", "quadrupole_coupling_size_MHz": 50.4, "highest_NQR_line_MHz": 9.73}, "Bi1": {"Vzz_1e21_V_per_m2": -28.1, "asymmetry": 0.96, "Vzz_axis": "at 38° to its shortest bond (to O)", "isotope": "209Bi", "quadrupole_coupling_size_MHz": 287, "highest_NQR_line_MHz": 44.0}, "Bi2": {"Vzz_1e21_V_per_m2": 31.2, "asymmetry": 0.43, "Vzz_axis": "at 62° to its shortest bond (to O)", "isotope": "209Bi", "quadrupole_coupling_size_MHz": 319, "highest_NQR_line_MHz": 52.3}, "Bi3": {"Vzz_1e21_V_per_m2": 25.3, "asymmetry": 0.44, "Vzz_axis": "at 72° to its shortest bond (to O)", "isotope": "209Bi", "quadrupole_coupling_size_MHz": 258, "highest_NQR_line_MHz": 42.3}, "Ni1": {"Vzz_1e21_V_per_m2": 2.12, "asymmetry": 0.84, "isotope": "61Ni", "quadrupole_coupling_size_MHz": 8.31, "highest_NQR_line_MHz": 4.62}, "Ni2": {"Vzz_1e21_V_per_m2": -3.84, "asymmetry": 0.44, "isotope": "61Ni", "quadrupole_coupling_size_MHz": 15.0, "highest_NQR_line_MHz": 7.76}, "Ni3": {"Vzz_1e21_V_per_m2": 6.8, "asymmetry": 0.08, "isotope": "61Ni", "quadrupole_coupling_size_MHz": 26.6, "highest_NQR_line_MHz": 13.3}, "Ni4": {"Vzz_1e21_V_per_m2": 1.7, "asymmetry": 0.85, "isotope": "61Ni", "quadrupole_coupling_size_MHz": 6.65, "highest_NQR_line_MHz": 3.7}, "O1": {"Vzz_1e21_V_per_m2": 10.8, "asymmetry": 0.67, "isotope": "17O", "quadrupole_coupling_size_MHz": 6.66, "highest_NQR_line_MHz": 1.86}, "O2": {"Vzz_1e21_V_per_m2": -3.26, "asymmetry": 0.55, "isotope": "17O", "quadrupole_coupling_size_MHz": 2.02, "highest_NQR_line_MHz": 0.575}, "O3": {"Vzz_1e21_V_per_m2": 7.38, "asymmetry": 0.96, "isotope": "17O", "quadrupole_coupling_size_MHz": 4.57, "highest_NQR_line_MHz": 1.21}, "O4": {"Vzz_1e21_V_per_m2": 11.1, "asymmetry": 0.48, "isotope": "17O", "quadrupole_coupling_size_MHz": 6.87, "highest_NQR_line_MHz": 1.98}, "O5": {"Vzz_1e21_V_per_m2": 5.12, "asymmetry": 0.25, "isotope": "17O", "quadrupole_coupling_size_MHz": 3.17, "highest_NQR_line_MHz": 0.939}, "O6": {"Vzz_1e21_V_per_m2": -8.75, "asymmetry": 0.86, "isotope": "17O", "quadrupole_coupling_size_MHz": 5.42, "highest_NQR_line_MHz": 1.47}, "O7": {"Vzz_1e21_V_per_m2": 7.58, "asymmetry": 0.58, "isotope": "17O", "quadrupole_coupling_size_MHz": 4.69, "highest_NQR_line_MHz": 1.33}, "O8": {"Vzz_1e21_V_per_m2": 11.7, "asymmetry": 0.55, "isotope": "17O", "quadrupole_coupling_size_MHz": 7.26, "highest_NQR_line_MHz": 2.07}, "O9": {"Vzz_1e21_V_per_m2": 7.42, "asymmetry": 0.89, "isotope": "17O", "quadrupole_coupling_size_MHz": 4.59, "highest_NQR_line_MHz": 1.24}, "O10": {"Vzz_1e21_V_per_m2": -8.14, "asymmetry": 0.98, "isotope": "17O", "quadrupole_coupling_size_MHz": 5.04, "highest_NQR_line_MHz": 1.34}, "O11": {"Vzz_1e21_V_per_m2": -5.82, "asymmetry": 0.27, "isotope": "17O", "quadrupole_coupling_size_MHz": 3.6, "highest_NQR_line_MHz": 1.07}, "O12": {"Vzz_1e21_V_per_m2": 12.0, "asymmetry": 0.57, "isotope": "17O", "quadrupole_coupling_size_MHz": 7.42, "highest_NQR_line_MHz": 2.11}}}, "structure": {"cell": {"a": 5.378, "b": 5.646, "c": 7.785, "alpha": 91.7, "beta": 90.21, "gamma": 90.4}, "sites": [["La", "1a", 0.0048, -0.0038, -0.0022], ["Bi", "1a", 0.0214, 0.1122, 0.4763], ["Bi", "1a", 0.4842, 0.6263, 0.4996], ["Bi", "1a", 0.5298, 0.4982, 0.959], ["Ni", "1a", 0.0098, 0.5466, 0.2459], ["Ni", "1a", 0.0154, 0.5573, 0.7394], ["Ni", "1a", 0.5161, 0.0576, 0.2469], ["Ni", "1a", 0.5224, 0.0596, 0.7411], ["O", "1a", 0.1556, 0.5835, 0.9937], ["O", "1a", 0.2071, 0.8526, 0.3026], ["O", "1a", 0.2324, 0.8354, 0.6728], ["O", "1a", 0.3235, 0.3702, 0.3286], ["O", "1a", 0.3511, 0.3811, 0.6958], ["O", "1a", 0.4337, 0.1342, 0], ["O", "1a", 0.6216, 0.9824, 0.4897], ["O", "1a", 0.6919, 0.7078, 0.1632], ["O", "1a", 0.7074, 0.756, 0.8021], ["O", "1a", 0.8093, 0.2847, 0.8188], ["O", "1a", 0.8511, 0.216, 0.224], ["O", "1a", 0.8623, 0.5294, 0.4949]], "relaxed_in": "r²SCAN+U (U = 2.4 eV on Ni)", "starting_structure": "a calculated one from the Materials Project"}, "ground_state": {"method": "r²SCAN+U", "program": "our DFT code", "energy_above_hull_meV_per_atom": 36, "magnetic_order": "ferrimagnetic"}, "notes_on_the_results": {"notes": ["By Löwdin's projections, Bi1's p orbital along the axis of Vzz holds 0.60 electrons, and the two across it 0.53 each on average; Bi2's p orbital along the axis of Vzz holds 0.55 electrons, and the two across it 0.57 each on average; Bi3's p orbital along the axis of Vzz holds 0.55 electrons, and the two across it 0.57 each on average. These counts move charge from anions to cations, so they compare only between sites with like neighbours, and to about 0.03 electron. In our tests an imbalance of under 0.2 electron followed the gradient poorly.", "Where the asymmetry is near 1, Vzz's sign and axis say little.", "The remaining notes are on the crystal's structure and ground state.", "Its opposed Ni moments are equal, as in an antiferromagnet, and it counts as ferrimagnetic only because no symmetry relates their sites."]}, "run_times": {"this_property": ["Our DFT code, r²SCAN+U single point with electric field gradients (20 atoms, 168 k-points, spin-polarised, 800 eV cutoff): 4.2 min on 16 vCPUs (AMD EPYC).", "Our DFT code, r²SCAN+U single point (20 atoms, 168 k-points, spin-polarised): 2.2 min on 16 vCPUs (AMD EPYC).", "Together these used 1.7 vCPU-hours."]}}